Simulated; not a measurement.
{"material": "amorphous Hf₅₄Zr₂₀Y₁₅Si₁₁ oxynitride with 35% N", "nominal_atomic_percent": {"Hf": 20.47, "N": 21.73, "O": 40.36, "Si": 4.17, "Y": 5.69, "Zr": 7.58}, "how_its_cells_were_made": "The learned potential PET-MAD-S 1.6 cooled 6 melts of about 100 atoms (starting temperature 4200 to 4500 K) at 93 to 99 K/ps, with its pressure corrected to DFT's, to 45% of their starting temperature, and then to 300 K in a few ps. VASP, in r²SCAN+rVV10 without spin, then relaxed each glass's atoms and volume at 0 K. Springs kept the hot anions from pairing. So fast a quench leaves more disorder than a real glass has, and the composition may really crystallise or unmix.", "cells": 6, "density": {"method": "The volume that VASP's r²SCAN+rVV10 gave after the learned potential's quench.", "known_error": "It was 4% from the measured density (root mean square) in 45 oxide glasses and dense films.", "g_per_cm3": 7.59}, "thermal_conductivity": {"method": "Calculated by the harmonic theory of Allen and Feldman, in r²SCAN+rVV10 without spin, by our plane-wave PAW DFT code. That relaxed each cell's atoms again at its volume, to 0.003 eV/Å, and found its force constants by perturbation theory, at 500 eV and Γ. They were interpolated to 4×4×4 wavevectors, with the long-ranged forces of the Born charges. A mode's diffusivity sums its couplings to the others by the heat flux, and we gave that sum's delta function a Gaussian's standard deviation of 1.1 to 1.2 meV, which is four spacings of the lower half of the modes. The modes have Bose–Einstein statistics, and the structure is frozen at every temperature. Anharmonicity, the long free paths of sound waves, any electrons' heat and a film's interfaces are left out.", "known_error": "It usually reads low, and it failed its check on films. For about 55 bulk oxide glasses at room temperature, it gave a median 0.8 of the measured value, and 0.65 to 1.1 for eight in ten. About a quarter of those were measured as diffusivities, which we multiplied by our own heat capacities. For 19 oxide and nitride films the median was 0.8 too, but that range was 0.5 to 1.6, and it predicted the changes between one laboratory's films no better than assuming none. In–Zn and In–Ga–Zn oxides read 0.45 to 0.75, and no oxide of Hf or Zr could be checked. Other temperatures are nearly unchecked, and the cold values can be much lower still, as Si₃N₄'s was at 100 K.", "numerical_tests": "In tests on three to fourteen oxide cells each, other k-points, a higher cutoff or HSE06 moved the value at 300 K by under 2%. Twice the atoms moved Al₂O₃'s by 2%, and SiO₂'s by −1 ± 8%. VASP's force constants, with our own sum, agreed within 3% in two cells.", "cautions": ["Some of these results are doubtful; see the notes after them."], "at_300_k_w_per_m_k": 0.8, "its_standard_error_over_the_cells": 0.01, "by_cell_at_300_k_w_per_m_k": {"1": 0.777, "2": 0.827, "3": 0.8, "4": 0.838, "5": 0.772, "6": 0.788}, "thermal_diffusivity_at_300_k_mm2_per_s": 0.337, "by_temperature_w_per_m_k": {"100 K": 0.398, "150 K": 0.547, "200 K": 0.659, "250 K": 0.741, "300 K": 0.8, "400 K": 0.875, "500 K": 0.916, "600 K": 0.941}, "notes_on_the_results": {"cautions": ["In cell 4, some interpolated modes away from Γ are imaginary, and are left out."]}}, "minimum_thermal_conductivity": {"method": "Cahill and Pohl's formula, for comparison, with the speeds of sound from Voigt's averages of VASP's r²SCAN+rVV10 elastic constants. For those a learned potential proposed how the ions follow a strain.", "known_error": "For about 75 oxides and nitrides, the value at 300 K was a median 1.0 times the measured one, and 0.7 to 1.6 for eight in ten. Such cells' Young's moduli average about a fifth under the measured ones, so the speeds are probably a tenth low.", "longitudinal_and_transverse_speeds_km_per_s": [5.25, 2.74], "at_300_k_w_per_m_k": 0.96, "at_high_temperature_w_per_m_k": 1.1}, "thermodynamics": {"method": "Our harmonic sums over the same r²SCAN+rVV10 modes of our DFT code, at constant volume.", "known_error": "They weren't checked against measurements. They leave out anharmonicity, expansion, the glass transition and the configurational entropy.", "heat_capacity_j_per_g_k": {"100 K": 0.13, "150 K": 0.195, "200 K": 0.245, "250 K": 0.284, "300 K": 0.313, "400 K": 0.35, "500 K": 0.372, "600 K": 0.385}, "vibrational_entropy_at_300_k_j_per_k_and_mole_of_atoms": 19.6, "zero_point_energy_mev_per_atom": 70.9}, "vibrations": {"method": "Our sums over the same harmonic r²SCAN+rVV10 modes and Allen–Feldman diffusivities of our DFT code, with the cells pooled. A participation ratio is 1 where all atoms share a mode's energy equally.", "known_error": "They weren't checked against measurements. In four cells of various glasses, VASP's wavenumbers agreed within about 5 cm⁻¹ (root mean square). So small a cell describes the lowest band poorly, and overstates a localised mode's participation ratio.", "columns": ["per cent of the modes", "their mean diffusivity in mm²/s", "per cent of the conductivity at 300 K", "their mean participation ratio at Γ", "per cent of the infrared intensity at Γ, by the Born charges of every cell"], "by_wavenumber_per_cm": {"0 to 100": [9.0, 0.575, 20.4, 0.22, 0.9], "100 to 200": [19.2, 0.376, 27.6, 0.28, 4.1], "200 to 300": [15.3, 0.272, 14.9, 0.34, 14.9], "300 to 400": [13.0, 0.284, 11.6, 0.32, 23.4], "400 to 500": [13.4, 0.301, 11.1, 0.31, 21.7], "500 to 600": [11.7, 0.292, 7.9, 0.29, 15.3], "600 to 700": [7.2, 0.308, 4.2, 0.26, 6.9], "700 to 800": [5.8, 0.198, 1.8, 0.17, 4.0], "800 to 900": [2.6, 0.088, 0.3, 0.07, 3.5], "900 to 1000": [2.1, 0.065, 0.1, 0.04, 3.7], "1000 to 1100": [0.6, 0.066, 0.0, 0.03, 1.6], "1100 to 1200": [0.1, 0.036, 0.0, 0.02, 0.2]}}, "dielectric_response": {"method": "Perturbation theory in r²SCAN+rVV10 by our DFT code, on a shifted 2×2×2 mesh, with the ions' part from the harmonic modes at Γ. One soft mode can dominate that part in a cell, so these are medians over every cell.", "known_error": "These weren't themselves checked against measurements. In 356 oxide cells both constants were a median 2% above those of a method in VASP, whose static constant erred by about 25% against measured oxides. That one was 1.6 to 1.8 times too high for five of nine films with much La or Zr, and only 0.4 to 0.6 of the four highest measured constants, those of Nb₂O₅, SrTa₂O₆, LaLuO₃ and a bismuth borate.", "electronic_dielectric_constant": 5.2, "static_dielectric_constant": 21.5, "mean_born_charges_e": {"Hf": 4.79, "N": -3.1, "O": -2.57, "Si": 3.43, "Y": 4.0, "Zr": 4.89}}, "run_times": ["r²SCAN+rVV10 relaxation, perturbation theory with a field and Allen–Feldman sums in our DFT code, 6 runs (98 to 103 atoms): 652 to 979 s each on 16 vCPUs (AMD EPYC)."]}